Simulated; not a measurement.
{"formula": "CaAu3Ga", "space_group": "Pa-3", "property": "electric field gradients and quadrupole couplings", "method": {"name": "r²SCAN", "program": "dft", "known_error": "These runs use's own PAW data, which differ from the ground state's."}, "notes": ["The gradients are for atoms at rest. Vzz is the tensor's principal value of largest size. A coupling is the size of eQVzz/h, for the isotope's tabulated quadrupole moment Q (Stone, IAEA, INDC(NDS)-0833, 2021).", "Spin–orbit coupling is left out, which can move the gradients at and beside Au. In our tests it moved some heavy elements' by next to nothing, and Bi's in Bi₂Se₃ by over half."], "caution": "Some of these results are doubtful; see the notes after them.", "structure": {"cell": {"a": 9.196}, "sites": [["Ca", "8c", 0.1103, 0.1103, 0.1103], ["Au", "24d", 0.0711, 0.737, 0.1327], ["Ga", "8c", 0.384, 0.384, 0.384]], "relaxed_in": "r²SCAN", "starting_structure": "a measured one from the Crystallography Open Database"}, "values": {"sites": {"Ca": {"Vzz_1e21_V_per_m2": 1.13, "asymmetry": 0.0, "isotope": "43Ca", "quadrupole_coupling_size_MHz": 1.11, "highest_NQR_line_MHz": 0.238}, "Au": {"Vzz_1e21_V_per_m2": -19.4, "asymmetry": 0.47, "Vzz_axis": "at 25° to its shortest bond (to Ga)", "isotope": "197Au", "quadrupole_coupling_size_MHz": 256, "highest_NQR_line_MHz": 133}, "Ga": {"Vzz_1e21_V_per_m2": 6.36, "asymmetry": 0.0, "isotope": "69Ga", "quadrupole_coupling_size_MHz": 26.3, "highest_NQR_line_MHz": 13.2}}}, "ground_state": {"method": "r²SCAN", "program": "dft", "energy_above_hull_meV_per_atom": 0, "magnetic_order": "none"}, "notes_on_the_results": {"notes": ["By Löwdin's projections in the DFT code, Au's d orbitals hold 9.68 electrons, and dxy + dx²−y² − (dxz + dyz)/2 − dz² is +0.06, with z along the axis of Vzz. These counts move charge from anions to cations, so they compare only between sites with like neighbours, and to about 0.03 electron. A positive imbalance makes Vzz more positive, but uneven p orbitals, which aren't counted, often outweigh it.", "The gradient at Au is less sure than the known error says. Those of linear gold(I) were 11 to 38% too small, and those of square-planar gold(III) up to 1.9 mm/s off, most of all where the measured one is near zero.", "At Ca and Ga, a coarser mesh of k-points may change the gradient by up to a quarter, or by 0.04 × 10²¹ V/m² where it is small."]}, "run_times": {"this_property": ["r²SCAN single point with electric field gradients (40 atoms, 128 k-points): 2.9 min on 4 vCPUs (Intel Xeon).", "r²SCAN single point with electric field gradients on a coarser k-mesh as a check (40 atoms, 5×5×5 k-mesh): 57 s on 4 vCPUs (Intel Xeon).", "r²SCAN single point (40 atoms, 128 k-points): 53 s on 16 vCPUs (AMD EPYC).", "Together these used 30 vCPU-minutes."]}}